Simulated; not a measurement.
{"film": "Mo5Si3", "face": "Mo₅Si₃(110)", "precursor": "MoH2Cp2", "co_reactants": ["SiCl4", "H2"], "abbreviations": {"CpH": "cyclopentadiene, C5H6", "Cp": "cyclopentadienyl, C5H5"}, "about": "A calculated cycle of thermal atomic layer deposition (ALD), in growth on one face of the film itself, so it says nothing of nucleation on another material. Its values are calculated, and use a measurement only where they say so. The precursor and the process may never have been tried, and volatility wasn't calculated. * marks an adsorbed species, (g) a gas and (s) a solid. Formulas show which atoms are joined, and no multiple bonds.", "caveat": "In rev-vdW-DF2's tests of this slab with Cl, CO and an adatom, a finer k-mesh than the energies' moved an energy of adsorption by up to 0.01 eV (0.7%), a wider cell (where the site was the same) by 0.010 eV (0.5%), and more held layers by 0.11 eV (5.8%), where the percentages are of those energies' mean size.", "series": ["Thermal ALD on Mo₅Si₃(110) with SiCl4 and then H2, in which the metal's precursor changes", "Thermal ALD on Mo₅Si₃(110) from MoH2Cp2, in which the co-reactant changes", "Thermal ALD from MoH2Cp2 and SiCl4 and then H2, in which the film or its face changes"], "conditions": "MoH2Cp2 at 10 Pa for 2 s, then SiCl4 at 100 Pa for 10 s, then H2 at 100 Pa for 10 s, each followed by 5 s in vacuum.", "method": {"slab": "The slab was cut from the crystal at rev-vdW-DF2's lattice (a = 9.661, c = 4.905 Å), and is 6.8 Å thick, with its lowest 39% of atoms held and Si outermost. In rev-vdW-DF2 it had the lowest surface energy of 18 endings of 3 low-index faces that aren't polar, each in its smallest cell, at chemical potentials midway between those of the film's equilibria with its two neighbouring solids.", "dft": "Plane-wave PAW DFT in our DFT code. Each adsorbed fragment and each step was calculated alone on a slab about 11 to 14 Å wide. Learned potentials proposed poses and paths, and rev-vdW-DF2 gave the structures and the adsorbates' harmonic vibrations. r²SCAN+rVV10, optB88-vdW and RPBE are single points on those. optB88-vdW is close kin to rev-vdW-DF2, so their agreement shows little. RPBE has no dispersion, and can leave a molecule unbound on those structures, which acts as a false barrier to its landing, so its kinetics means little for bulky precursors.", "network": "The steps were listed by rule: the loss of each ligand, the scissions of small fragments, chosen transfers of H and of ligands, and the ways to volatile products. A step outside that list may be faster. A metal complex or silane that any of our cycles doses is taken only in the pose in which it lands, even where a step makes it on the face. Some have a form that is lower by 0.2 to about 2 eV, so such a step can be far too slow. A larger ligand breaks down only by the one or two routes that a rough search with the learned potential PET-MAD found easiest, and takes H in one order. That choice matters: for one Ru precursor, adding other cycles' carbon fragments cut the growth 7 to 600 times, and the precursor's own deposition thousands of times.", "rates": "Harmonic transition-state theory, on the adsorbates' own modes less a saddle's lowest, with those under 50 cm⁻¹ raised to that, and ideal gases with their full entropy. There's no tunnelling, and equivalent paths count once. Diffusion and a molecule's landing in its adsorbed state are assumed to have no barrier. An atom joins or leaves a solid, with no barrier, as a bare adatom. On a flat face a lone one usually lies well above the solid, so the last ligand may leave more easily at a real step or island. A metal atom can also do so with one of the face's O, as at a kink, and in a further run with one halogen. Either can give etching, which may or may not be real. Where DFT's layers of a compound film's own elements, or of Al or Zn, gather into islands, atoms also pass straight between those and the solids, which can speed etching as well as growth, though a step's values are a lone adatom's. Other atoms first have to leave theirs.", "simulation": "Our own mean-field rate equations, with 15 sites a nm² and nothing fitted to measurements, ran from the clean face for up to 100 cycles. Residues can go on building up for thousands, so even a growth that isn't marked as still changing may later fall, or stop. By-products never return, one with a metal, Si or B but no C or H leaves no faster than its vapour pressure in that functional allows (where it isn't also a reactant, and the calculated solids and 100 Pa of O2 can make it up; RPBE's is often many powers of ten above the others', and can give false etching), and the face keeps its structure. In a cycle, residues stay on top and block the face, and a solid that their chemical potentials favour is only noted. The precursor was also run by itself, on the steps that all its cycles on this face share, and once more with its metal's carbides, nitrides, oxides and phosphides free to grow and one atomic layer of the film within reach. Any carbon of its own can also become graphite, with no barrier, in a third such run, and in no other. In those three its own O, and its N except on a nitride, are crowded as its other fragments are. No other solid has a surface of its own, so the model can miss the growth of an oxide that ends a real window. The cycles ended sooner only where they repeated exactly, or were very slow to integrate. Any others are marked as still changing if their deposit varied by over 5% plus 0.005 atoms a nm² in the last 30, unless they swing. A swing's mean can depend on the time steps. The metal and each calculated compound of the film's two elements can grow, with no barrier to nucleation or to mixing, though a bare metal atom reaches a compound only through its pure solid, and one atomic layer of the earlier film can react in each cycle, or in the whole of a reactant's run by itself. Many windows rest on that depth. Si or B that nothing takes up stays adsorbed, so its dose limits itself by assumption. Bare foreign adatoms that are under 1e-20 a site name no solid, unless the face also holds islands of them, or bare carbon chains.", "crowding": "A fragment's binding weakens as in DFT's layers of it, or of one with the same two or more atoms other than H, and steeply beyond the densest, which a small cell can make too sharp for a large ligand. Any other, and NH3, is raised by the layer's spreading pressure times its van der Waals footprint, and if it's volatile by at most its binding. Any attraction in DFT's layers is left out, unless single atoms gather into islands. A gas with a calculated vapour pressure counts as volatile above 1e-4 Pa, a sharp switch that can itself start or stop the growth. Only this cycle's own layers lend their curves, so another cycle on this face may crowd the same fragment differently. A molecule that may lie on top of the layer takes almost no room, so one that evaporates slowly can pile up past a layer. A metal complex's saddle is raised as its reactants are, and any other by the mean of its two sides. There are no hydrogen bonds between unlike species, so NH3 and H2O are hindered too much. In 5678 of our rev-vdW-DF2 calculations of a fragment or a saddle in a layer of another, made after this rule was chosen, the mean rise was 0.52 eV, and 0.80 eV by this rule, whose mean error was 0.50 eV (77% of the rises' mean size). 40% of those layers were of O, CO, Cl or F, and 75% on pure metals. A full layer can jam, since a step's products need their whole size in it, which can give a false lack of growth. Growth can be very sensitive to those sizes: making one residue 7% smaller cut one cycle's a hundredfold, and giving fragments that differ only in H their own sizes, in place of one, moved some onsets by over 200 K, in several functionals alike. The model also assumes that H crowds only H, that bare metal atoms crowd only each other, that a co-reactant's own O, N, halogen, Si, B, Al or Zn species crowd only each other (but for O beside a halide or oxide precursor), and that all the rest crowd each other. In DFT's layers those groups do crowd each other. The assumption stands in for a real layer's defects and for reactions on top of it, so the groups' amounts can add up to more than a real face holds. One further run has a single group. Where a layer was calculated in two cells, and its lone fragment binds more strongly in the wider one than in the narrower, that gain is left out, as is any smaller repulsion."}, "checks_against_measurements": ["This model missed our pass mark against published processes (70% of each outcome right, and temperatures within 50 K, better than guessing their median and 75% in order). So did an earlier version, whose cases guided its changes. It ran at its own doses, on flat faces, and is fitted to no case, but wasn't built blind to any. Growth counted, self-limited or not, at any temperature that the paper tried, unless one foreign solid stayed favoured. The figures are rev-vdW-DF2's. Its new cases are too few for a pass. Of 6 processes that grew the metal, it grew it in 3, but all of those are just old cases with one more dose. In 6 that grew an oxide or a nitride, it grew no metal, but nothing else either. For 7 precursors, its temperatures of decomposition were a mean 219 K from the published ones (42% of the absolute temperature; +162 K with its sign), or 120 K (23%; +40 K) if their carbon can become graphite, against 85 K for guessing their median. Many of the published ones are only upper bounds, and one is disputed. On the old cases, which are no test of the changes, it grew the metal in 19 of the 24 that did (RPBE in 4, and rev-vdW-DF2 in 2 if every adsorbate crowds every other), and wrongly in 3 of the 11 that didn't. It was off by 78 K (16%; +58 K) in 18 lowest reported temperatures of growth, against 47 K for guessing, and by 267 K (50%; +255 K) in 8 of decomposition, or 126 K (24%; +37 K) with graphite, against 86 K. Temperatures outside 50 to 650 °C count as those ends, and without graphite 9 of the 15 precursors didn't decompose below 650 °C. Most of the processes that grew the metal burn the ligands of Ru, Rh or Ir, and none confirms the model's growth from a chloride, or of a silicide or an aluminide.", "The model also missed our pass mark on published processes for Co, Cu, Ni, Pt, W and four nitrides, with no silicide or aluminide among them. They were listed beforehand, but the model was then changed after runs on closely related cycles, and a few weren't calculated. In rev-vdW-DF2 it grew the metal in 13 of 15 that did (7 if every adsorbate crowds every other, and 4 in RPBE), though two of those were only a Cu precursor's own decomposition. The count stayed at 13 until more of nitrogen's steps were added, which made it 14, but that came after these results had been seen, so the gain is no test. It grew the metal in just 2 of 12 more that had been set aside as poorer tests. It grew a conducting nitride in 2 of 10 that did, and only from 450 °C. Of 28 that gave an oxide, another nitride or nothing, it wrongly grew the conductor in 11 (4 with that crowding), and nothing in 14. With O₂ or O₃ as the only co-reactant, all 12 processes of Co, Cu, Ni and W really gave oxides, but it gave the metal in 7. It was off by a mean 122 K (23% of the absolute temperature; +89 K with its sign) in 11 lowest reported temperatures of growth, most of all on the nitrides, against 79 K for guessing their median. In 11 temperatures of decomposition, many only bounds and none on Cu or Ni, it was off by 264 K (51%; +264 K), or 135 K (26%; +84 K) with graphite, against 66 K. Those figures count as 650 °C the 2 that didn't grow below that, and the 7 that didn't decompose (1 with graphite).", "Against the tabulated enthalpies of 26 whole reactions of 12 precursors (halides, carbonyls and RuO₄), for each molecule of precursor, the mean absolute error was 1.57 eV (47% of the mean size) in rev-vdW-DF2, 1.59 (47%) in r²SCAN+rVV10, 1.94 (57%) in optB88-vdW and 1.76 (52%) in RPBE. Every one was too far uphill in every method, so the methods' spread doesn't show this error. VASP repeated three of them in all but RPBE, and was a further 0.05 to 0.36 eV uphill (2% to 13% of the error). In rev-vdW-DF2, 93 differences between them of over 0.3 eV (5.1 on average) were 15% off, and 95% had the right sign. So rev-vdW-DF2 missed our pass mark (0.5 eV and 15%). For 3 that burn two precursors' ligands, the mean absolute error was 5.53 eV (8.9% of the mean size) in rev-vdW-DF2, 4.46 (7.1%) in r²SCAN+rVV10, 5.67 (9.1%) in optB88-vdW and 4.88 (7.8%) in RPBE. So rev-vdW-DF2 missed our pass mark (the same).", "Against 15 barriers of small molecules on Ru, Rh, Ir and NiAl, derived from measurements (three are those of functionals that match molecular beams, one of them RPBE), the mean absolute error was 0.41 eV (46% of the mean size) in rev-vdW-DF2, 0.50 (55%) in r²SCAN+rVV10, 0.35 (39%) in optB88-vdW and 0.16 (18%) in RPBE. On average rev-vdW-DF2 put the 7 from the gas 0.56 eV (77%) too low, the 5 splittings on the surface 0.29 eV (31%) too low and the 3 recombinations 0.28 eV (22%) too high. In rev-vdW-DF2, 29 differences between them of over 0.2 eV (0.87 on average) were 58% off, and 86% had the right sign. So rev-vdW-DF2 missed our pass mark (0.2 eV and 25%, with differences under 50% off and 85% right in sign). RPBE met it. Trends between faces are barely tested. No measured case had a halogen, a precursor or a large ligand, or was on Mo or a silicide.", "Against 9 binding energies of H, O and small molecules on Ru, Rh and Ir, derived from measurements, the mean absolute error was 0.33 eV (29% of the mean size) in rev-vdW-DF2, 0.49 (43%) in r²SCAN+rVV10, 0.33 (29%) in optB88-vdW and 0.29 (25%) in RPBE. In rev-vdW-DF2, all of them were too strong. RPBE's error is mostly that of NH₃ and two alkanes, which it binds too weakly or not at all. In rev-vdW-DF2, 7 differences between them of over 0.2 eV (0.61 on average) were 25% off, and 100% had the right sign. So rev-vdW-DF2 missed our pass mark (0.2 eV and 25%, with differences under 50% off and 85% right in sign). Trends between faces are barely tested. No measured case had a halogen, a precursor or a large ligand, or was on Mo or a compound."], "this_network": {"fragments": 82, "steps": {"with a saddle": 113, "with no saddle on their lowest proposed path": 1, "with an estimated top": 3, "dropped, since a fragment of theirs falls apart by itself": 1}, "layers": 14}, "how_steps_are_given": "Each functional's list is the reaction energy and the barrier (electronic, in eV), and log10 of the rate constant per second at 200, 300 and 400 °C. All are for the bare face, and count from reactants that lie apart, so crowding changes them. A rate is the constant times each reactant's coverage, and a landing's is for one site at its dose's pressure. The bonds and the prefactor are rev-vdW-DF2's, and the prefactor goes with the electronic barrier at 300 °C. The lists of fastest steps rank only scissions, chosen transfers and desorption, and not additions or most other reverse steps, which may be faster.", "cycle": {"simulation": "rev-vdW-DF2's at 575 °C", "outcome": "self-limited growth, off the film's composition, with solid C favoured", "its last cycle's balance for each Mo atom, to two figures, without traces but with side reactions, which an endless supply of gas can make huge": "MoH2Cp2(g) + 8.7 SiCl4(g) + 10 H2(g) → 0.15 Mo5Si3(s) + 0.23 MoSi2(s) + 2.6 CH3CCH(g) + 7.8 SiCl2(g) + 0.87 C2H2(g) + 0.33 CH3(g) + 19 HCl(g)", "route": "One closed route along that cycle's net flows, for one unit of Mo5Si3. Others run beside it, so its net reaction needn't be the balance.", "net": {"reaction": "5 MoH2Cp2(g) + 3 SiCl4(g) + 28/3 H2(g) → Mo5Si3(s) + 50/3 CH3CCH(g) + 12 HCl(g)", "electronic energy, and free energy at 200, 300 and 400 °C with each gas at 1 bar, in eV": {"rev-vdW-DF2": [27.43, 16.0, 13.56, 11.16], "r²SCAN+rVV10": [28.74, 17.3, 14.87, 12.47], "optB88-vdW": [27.36, 15.92, 13.49, 11.08], "RPBE": [22.37, 10.93, 8.5, 6.1]}, "agreement": "The functionals agree on the sign at 300 °C, where they differ by up to 6.37 eV, or 51% of its mean size.", "by_other_methods": {"about": "Enthalpy at 298 K, partly from measurement. The gases and the solid's free atoms are in each method, in Gaussians, with rev-vdW-DF2's vibrations. The atoms condense by their elements' measured enthalpies of sublimation (CRC Handbook, 2000), and a compound forms from its elements in rev-vdW-DF2. It has no spin–orbit coupling, whose lowering of a heavy atom would put deposition further downhill. No rate or simulation uses it. Against the tabulated enthalpies of 12 reductions of gaseous halides and oxides by H₂, the mean absolute error was 0.46 eV (20% of the mean size) in ωB97M-V, 0.55 (23%) in ωB97M(2) and 0.35 (15%) in CCSD(T). So ωB97M-V missed our pass mark (0.5 eV and 15%). On the 26 reactions by which the slabs' methods were checked, the mean absolute error was 0.72 eV (21% of the mean size) in ωB97M-V, 0.85 (25%) in ωB97M(2) and 0.32 (9.4%) in CCSD(T). On the 3 that burn ligands, the mean absolute error was 1.68 eV (2.7% of the mean size) in ωB97M-V, 1.68 (2.7%) in ωB97M(2) and 0.32 (2.1%) in CCSD(T) (on the 1 that gave a value). No scored case had Rh or Ir.", "enthalpy_at_25_°C_eV": {"CCSD(T)": 23.46, "ωB97M-V": 22.92, "ωB97M(2)": 25.43}}}, "doses": [{"dose": "MoH2Cp2", "sum": "15/7 MoSi2(s) + 5 MoH2Cp2(g) → 10/7 Mo5Si3(s) + 50/3 CCC* + 30 H2(g)", "steps": [{"step": "MoH2Cp2(g) → MoH2Cp2*", "times": "5", "rev-vdW-DF2": [-1.57, 0.0, 3.7, 3.7, 3.7], "r²SCAN+rVV10": [-1.71, 0.0, 3.7, 3.7, 3.7], "optB88-vdW": [-1.64, 0.0, 3.7, 3.7, 3.7], "RPBE": [0.1, 0.1, -2.8, -2.5, -2.2]}, {"step": "MoH2Cp2* → MoHCp2* + H*", "times": "5", "rev-vdW-DF2": [-0.84, 0.23, 11.7, 12.1, 12.4], "r²SCAN+rVV10": [-0.91, 0.25, 11.6, 12.0, 12.3], "optB88-vdW": [-0.7, 0.22, 11.9, 12.2, 12.5], "RPBE": [-0.79, 0.0, 13.0, 13.1, 13.1], "bonds_at_the_saddle": "Mo–H 2.42 Å", "log10_prefactor": 14.2}, {"step": "MoHCp2* → MoH(Cp)* + (Cp)*", "times": "5", "rev-vdW-DF2": [-0.97, 0.49, 7.7, 8.6, 9.3], "r²SCAN+rVV10": [-0.98, 0.54, 7.1, 8.2, 8.9], "optB88-vdW": [-0.98, 0.44, 8.2, 9.0, 9.6], "RPBE": [-1.0, 0.55, 7.0, 8.1, 8.8], "bonds_at_the_saddle": "Mo–C 2.89 Å", "log10_prefactor": 12.9}, {"step": "MoH(Cp)* → Mo(Cp)* + H*", "times": "5", "rev-vdW-DF2": [-0.08, 0.07, 12.6, 12.7, 12.8], "r²SCAN+rVV10": [-0.11, 0.06, 12.7, 12.8, 12.8], "optB88-vdW": [-0.09, 0.08, 12.5, 12.7, 12.7], "RPBE": [-0.11, 0.08, 12.5, 12.7, 12.7], "bonds_at_the_saddle": "Mo–H 2.15 Å", "log10_prefactor": 13.4}, {"step": "Mo(Cp)* → Mo(cyclo[CCHCHCHCH])* + H*", "times": "5", "rev-vdW-DF2": [0.58, 1.45, -1.6, 0.8, 2.5], "r²SCAN+rVV10": [0.58, 1.54, -2.6, 0.0, 1.8], "optB88-vdW": [0.66, 1.56, -2.8, -0.2, 1.7], "RPBE": [0.93, 1.68, -4.1, -1.2, 0.8], "bonds_at_the_saddle": "C–H 1.54 Å", "log10_prefactor": 13.5}, {"step": "Mo(cyclo[CCHCHCHCH])* → Mo* + cyclo[CCHCHCHCH]*", "times": "5", "note": "Its top is the highest of several saddles.", "rev-vdW-DF2": [1.7, 2.64, -15.1, -10.2, -6.8], "r²SCAN+rVV10": [1.7, 2.92, -18.1, -12.7, -8.9], "optB88-vdW": [1.6, 2.5, -13.6, -9.0, -5.7], "RPBE": [1.47, 2.74, -16.2, -11.1, -7.6], "bonds_at_the_saddle": "Mo–C 4.39 Å", "log10_prefactor": 13.0}, {"step": "(Cp)* → cyclo[CCHCHCHCH]* + H*", "times": "5", "rev-vdW-DF2": [-0.32, 0.71, 7.0, 8.1, 8.9], "r²SCAN+rVV10": [-0.43, 0.77, 6.3, 7.5, 8.4], "optB88-vdW": [-0.31, 0.78, 6.2, 7.4, 8.3], "RPBE": [-0.31, 0.96, 4.3, 5.9, 7.0], "bonds_at_the_saddle": "C–H 1.70 Å", "log10_prefactor": 14.3}, {"step": "cyclo[CCHCHCHCH]* → CHCHCHCHC*", "times": "10", "rev-vdW-DF2": [0.01, 1.0, 2.8, 4.5, 5.8], "r²SCAN+rVV10": [0.04, 1.14, 1.3, 3.3, 4.7], "optB88-vdW": [0.02, 1.06, 2.1, 4.0, 5.3], "RPBE": [0.14, 1.17, 1.0, 3.0, 4.5], "bonds_at_the_saddle": "C–C 1.85 Å", "log10_prefactor": 13.3}, {"step": "CHCHCHCHC* → CCHCHCHC* + H*", "times": "10", "rev-vdW-DF2": [-0.33, 0.7, 7.5, 8.7, 9.5], "r²SCAN+rVV10": [-0.46, 0.73, 7.2, 8.4, 9.3], "optB88-vdW": [-0.25, 0.69, 7.6, 8.7, 9.5], "RPBE": [-0.17, 0.51, 9.5, 10.3, 10.9], "bonds_at_the_saddle": "C–H 1.66 Å", "log10_prefactor": 14.8}, {"step": "CCHCHCHC* → CCHCHCC* + H*", "times": "10", "rev-vdW-DF2": [0.53, 1.5, -0.5, 2.1, 3.9], "r²SCAN+rVV10": [0.65, 1.65, -2.1, 0.8, 2.8], "optB88-vdW": [0.47, 1.49, -0.4, 2.2, 4.0], "RPBE": [0.55, 1.44, 0.1, 2.6, 4.3], "bonds_at_the_saddle": "C–H 1.83 Å", "log10_prefactor": 15.2}, {"step": "CCHCHCC* → CHCC* + CHC*", "times": "10", "rev-vdW-DF2": [0.65, 1.83, -5.6, -2.3, 0.0], "r²SCAN+rVV10": [0.67, 1.95, -6.9, -3.4, -0.9], "optB88-vdW": [0.68, 1.91, -6.5, -3.0, -0.6], "RPBE": [0.68, 1.91, -6.4, -3.0, -0.6], "bonds_at_the_saddle": "C–C 2.21 Å", "log10_prefactor": 13.8}, {"step": "CHCC* → CCC* + H*", "times": "10", "rev-vdW-DF2": [-0.1, 1.06, 3.0, 4.7, 6.0], "r²SCAN+rVV10": [-0.18, 1.05, 3.0, 4.8, 6.0], "optB88-vdW": [-0.09, 1.12, 2.3, 4.2, 5.5], "RPBE": [-0.06, 1.1, 2.5, 4.3, 5.6], "bonds_at_the_saddle": "C–H 1.58 Å", "log10_prefactor": 14.0}, {"step": "5/7 MoSi2(s) → 1/7 Mo5Si3(s) + Si*", "times": "3", "reaction_energy_eV": {"rev-vdW-DF2": 0.76, "r²SCAN+rVV10": 0.83, "optB88-vdW": 0.7, "RPBE": 0.74}}, {"step": "CHC* → C2* + H*", "times": "10", "rev-vdW-DF2": [0.9, 1.62, -3.3, -0.5, 1.5], "r²SCAN+rVV10": [0.91, 1.8, -5.2, -2.1, 0.1], "optB88-vdW": [0.92, 1.69, -4.1, -1.2, 0.9], "RPBE": [0.93, 1.75, -4.7, -1.7, 0.4], "bonds_at_the_saddle": "C–H 1.64 Å", "log10_prefactor": 13.7}, {"step": "C2* → 2 C*", "times": "10/3", "rev-vdW-DF2": [0.05, 1.73, -5.4, -2.3, 0.0], "r²SCAN+rVV10": [-0.03, 1.85, -6.8, -3.4, -1.0], "optB88-vdW": [0.0, 1.71, -5.2, -2.1, 0.1], "RPBE": [0.08, 1.79, -6.1, -2.8, -0.5], "bonds_at_the_saddle": "C–C 2.25 Å", "log10_prefactor": 12.9}, {"step": "C2* + C* → CCC*", "times": "20/3", "rev-vdW-DF2": [-1.31, 0.48, 7.6, 8.5, 9.1], "r²SCAN+rVV10": [-1.36, 0.66, 5.7, 6.9, 7.7], "optB88-vdW": [-1.33, 0.51, 7.2, 8.2, 8.8], "RPBE": [-1.43, 0.59, 6.4, 7.5, 8.2], "bonds_at_the_saddle": "C–C 2.16 Å", "log10_prefactor": 12.7}, {"step": "2 H* → H2*", "times": "30", "note": "Its top is the highest of several saddles.", "rev-vdW-DF2": [1.01, 1.18, 2.1, 4.3, 6.0], "r²SCAN+rVV10": [1.17, 1.29, 0.9, 3.4, 5.2], "optB88-vdW": [0.96, 1.14, 2.5, 4.7, 6.3], "RPBE": [0.86, 1.11, 2.8, 5.0, 6.5], "bonds_at_the_saddle": "H–H 0.76 Å", "log10_prefactor": 14.8}, {"step": "H2* → H2(g)", "times": "30", "rev-vdW-DF2": [0.06, 0.06, 11.4, 11.4, 11.3], "r²SCAN+rVV10": [0.05, 0.05, 11.5, 11.4, 11.4], "optB88-vdW": [0.07, 0.07, 11.3, 11.2, 11.2], "RPBE": [-0.01, 0.0, 12.2, 12.0, 11.8], "log10_prefactor": 11.9}, {"step": "Mo* → Mo(s)", "times": "5", "reaction_energy_eV": {"rev-vdW-DF2": -1.62, "r²SCAN+rVV10": -1.6, "optB88-vdW": -1.6, "RPBE": -1.41}}, {"step": "5/3 Mo(s) + Si* → 1/3 Mo5Si3(s)", "times": "3", "reaction_energy_eV": {"rev-vdW-DF2": -1.21, "r²SCAN+rVV10": -1.34, "optB88-vdW": -1.14, "RPBE": -1.21}}]}, {"dose": "SiCl4", "sum": "3/7 Mo5Si3(s) + 3 SiCl4(g) → 15/7 MoSi2(s) + 12 Cl*", "steps": [{"step": "SiCl4(g) → SiCl4*", "times": "3", "rev-vdW-DF2": [-0.4, 0.0, 4.8, 4.8, 4.7], "r²SCAN+rVV10": [-0.43, 0.0, 4.8, 4.8, 4.7], "optB88-vdW": [-0.51, 0.0, 4.8, 4.8, 4.7], "RPBE": [0.22, 0.22, -0.9, -0.2, 0.3]}, {"step": "SiCl4* → SiCl3* + Cl*", "times": "3", "rev-vdW-DF2": [-1.62, 0.53, 6.7, 7.7, 8.4], "r²SCAN+rVV10": [-1.55, 0.66, 5.3, 6.6, 7.4], "optB88-vdW": [-1.54, 0.58, 6.2, 7.2, 8.0], "RPBE": [-0.87, 0.86, 3.2, 4.8, 5.9], "bonds_at_the_saddle": "Si–Cl 2.23 Å", "log10_prefactor": 12.3}, {"step": "SiCl3* → SiCl2* + Cl*", "times": "3", "rev-vdW-DF2": [-0.82, 0.31, 9.6, 10.2, 10.6], "r²SCAN+rVV10": [-0.86, 0.33, 9.4, 10.0, 10.5], "optB88-vdW": [-0.83, 0.32, 9.5, 10.1, 10.5], "RPBE": [-0.8, 0.19, 10.9, 11.2, 11.5], "bonds_at_the_saddle": "Si–Cl 2.43 Å", "log10_prefactor": 12.9}, {"step": "SiCl2* → SiCl* + Cl*", "times": "3", "rev-vdW-DF2": [-0.33, 0.77, 4.4, 5.8, 6.8], "r²SCAN+rVV10": [-0.36, 0.87, 3.3, 4.9, 6.1], "optB88-vdW": [-0.3, 0.8, 4.1, 5.6, 6.6], "RPBE": [-0.22, 0.88, 3.2, 4.8, 6.0], "bonds_at_the_saddle": "Si–Cl 3.04 Å", "log10_prefactor": 12.6}, {"step": "SiCl* → Cl* + Si*", "times": "3", "rev-vdW-DF2": [-0.14, 0.93, 2.8, 4.6, 5.8], "r²SCAN+rVV10": [-0.13, 1.09, 1.2, 3.2, 4.6], "optB88-vdW": [-0.09, 0.94, 2.7, 4.5, 5.7], "RPBE": [0.01, 0.93, 2.9, 4.6, 5.8], "bonds_at_the_saddle": "Si–Cl 2.17 Å", "log10_prefactor": 12.8}, {"step": "1/7 Mo5Si3(s) + Si* → 5/7 MoSi2(s)", "times": "3", "reaction_energy_eV": {"rev-vdW-DF2": -0.76, "r²SCAN+rVV10": -0.83, "optB88-vdW": -0.7, "RPBE": -0.74}}]}, {"dose": "H2", "sum": "50/3 CCC* + 118/3 H2(g) + 12 Cl* → 50/3 CH3CCH(g) + 12 HCl(g)", "steps": [{"step": "H2(g) → H2*", "times": "118/3", "rev-vdW-DF2": [-0.06, 0.0, 5.8, 5.7, 5.7], "r²SCAN+rVV10": [-0.05, 0.0, 5.8, 5.7, 5.7], "optB88-vdW": [-0.07, 0.0, 5.8, 5.7, 5.7], "RPBE": [0.01, 0.01, 5.8, 5.7, 5.7]}, {"step": "H2* → 2 H*", "times": "118/3", "note": "Its top is the highest of several saddles.", "rev-vdW-DF2": [-1.01, 0.17, 9.3, 9.6, 9.8], "r²SCAN+rVV10": [-1.17, 0.12, 9.8, 10.1, 10.2], "optB88-vdW": [-0.96, 0.18, 9.2, 9.5, 9.8], "RPBE": [-0.86, 0.25, 8.5, 8.9, 9.2], "bonds_at_the_saddle": "H–H 0.76 Å", "log10_prefactor": 11.1}, {"step": "CCC* + H* → CHCC*", "times": "50/3", "rev-vdW-DF2": [0.1, 1.15, 1.3, 3.4, 4.9], "r²SCAN+rVV10": [0.18, 1.23, 0.4, 2.7, 4.3], "optB88-vdW": [0.09, 1.21, 0.6, 2.9, 4.4], "RPBE": [0.06, 1.16, 1.1, 3.3, 4.8], "bonds_at_the_saddle": "C–H 1.58 Å", "log10_prefactor": 13.5}, {"step": "CHCC* + H* → CH2CC*", "times": "50/3", "rev-vdW-DF2": [-0.13, 0.96, 3.3, 5.0, 6.2], "r²SCAN+rVV10": [-0.13, 1.02, 2.6, 4.5, 5.8], "optB88-vdW": [-0.14, 0.97, 3.1, 4.9, 6.1], "RPBE": [-0.08, 0.89, 4.0, 5.6, 6.7], "bonds_at_the_saddle": "C–H 1.56 Å", "log10_prefactor": 13.4}, {"step": "CH2CC* + H* → CH3CC*", "times": "50/3", "rev-vdW-DF2": [-0.34, 1.07, 1.8, 3.8, 5.2], "r²SCAN+rVV10": [-0.33, 1.09, 1.6, 3.6, 5.0], "optB88-vdW": [-0.37, 1.1, 1.5, 3.5, 4.9], "RPBE": [-0.53, 1.07, 1.8, 3.8, 5.2], "bonds_at_the_saddle": "C–H 1.62 Å", "log10_prefactor": 13.2}, {"step": "CH3CC* + H* → CH3CCH*", "times": "50/3", "rev-vdW-DF2": [-0.32, 1.18, 0.4, 2.6, 4.1], "r²SCAN+rVV10": [-0.38, 1.23, -0.1, 2.1, 3.7], "optB88-vdW": [-0.35, 1.24, -0.2, 2.1, 3.6], "RPBE": [-0.4, 1.17, 0.5, 2.6, 4.1], "bonds_at_the_saddle": "C–H 1.53 Å", "log10_prefactor": 12.9}, {"step": "CH3CCH* → CH3CCH(g)", "times": "50/3", "rev-vdW-DF2": [2.66, 2.66, -9.5, -4.8, -1.4], "r²SCAN+rVV10": [2.87, 2.87, -11.8, -6.6, -3.0], "optB88-vdW": [2.61, 2.61, -9.0, -4.3, -1.1], "RPBE": [1.8, 1.8, -0.4, 2.7, 5.0], "log10_prefactor": 18.6}, {"step": "Cl* + H* → HCl*", "times": "12", "rev-vdW-DF2": [1.91, 1.99, -6.9, -3.3, -0.7], "r²SCAN+rVV10": [2.05, 2.12, -8.4, -4.5, -1.8], "optB88-vdW": [1.91, 2.0, -7.1, -3.5, -0.9], "RPBE": [1.59, 1.82, -5.1, -1.8, 0.5], "bonds_at_the_saddle": "Cl–H 1.41 Å", "log10_prefactor": 14.2}, {"step": "HCl* → HCl(g)", "times": "12", "rev-vdW-DF2": [0.24, 0.24, 11.7, 12.0, 12.2], "r²SCAN+rVV10": [0.24, 0.24, 11.7, 12.0, 12.2], "optB88-vdW": [0.28, 0.28, 11.3, 11.7, 11.9], "RPBE": [-0.02, 0.0, 13.0, 13.1, 13.1], "log10_prefactor": 14.1}]}]}, "competing_reactions": {"fastest_steps_of_each_reactant_and_ligand": {"MoH2Cp2*": [{"step": "MoH2Cp2* → MoHCp2* + H*", "values": "as above"}, {"step": "MoH2Cp2* → MoH2(Cp)* + (Cp)*", "note": "Its top is the highest of several saddles.", "rev-vdW-DF2": [-1.49, 0.31, 10.8, 11.2, 11.6], "r²SCAN+rVV10": [-1.53, 0.36, 10.2, 10.8, 11.2], "optB88-vdW": [-1.34, 0.3, 10.9, 11.3, 11.6], "RPBE": [-1.46, 0.28, 11.1, 11.5, 11.8], "bonds_at_the_saddle": "Mo–C 2.66 Å", "log10_prefactor": 14.0}, {"step": "MoH2Cp2* → MoH2(cyclo[CCHCHCHCH])(Cp)* + H*", "rev-vdW-DF2": [-0.93, 0.76, 5.7, 6.9, 7.7], "r²SCAN+rVV10": [-0.9, 0.82, 5.1, 6.4, 7.3], "optB88-vdW": [-0.79, 0.89, 4.3, 5.8, 6.8], "RPBE": [-0.53, 0.91, 4.1, 5.6, 6.6], "bonds_at_the_saddle": "C–H 1.30 Å", "log10_prefactor": 13.6}, {"step": "MoH2Cp2* → MoH2Cp2(g)", "rev-vdW-DF2": [1.57, 1.57, 1.7, 4.5, 6.4], "r²SCAN+rVV10": [1.71, 1.71, 0.3, 3.3, 5.4], "optB88-vdW": [1.64, 1.64, 0.9, 3.9, 5.9], "RPBE": [-0.1, 0.0, 13.0, 13.1, 13.1], "log10_prefactor": 18.3}], "SiCl4*": [{"step": "SiCl4* → SiCl4(g)", "rev-vdW-DF2": [0.4, 0.4, 12.0, 12.6, 12.9], "r²SCAN+rVV10": [0.43, 0.43, 11.8, 12.3, 12.7], "optB88-vdW": [0.51, 0.51, 10.8, 11.6, 12.1], "RPBE": [-0.22, 0.0, 13.0, 13.1, 13.1], "log10_prefactor": 16.1}, {"step": "SiCl4* → SiCl3* + Cl*", "values": "as above"}], "H2*": [{"step": "H2* → H2(g)", "values": "as above"}, {"step": "H2* → 2 H*", "values": "as above"}], "(Cp)*": [{"step": "(Cp)* → cyclo[CCHCHCHCH]* + H*", "values": "as above"}, {"step": "(Cp)* → CHCHCHCHCH*", "rev-vdW-DF2": [-0.35, 0.64, 6.7, 7.8, 8.6], "r²SCAN+rVV10": [-0.34, 0.67, 6.4, 7.5, 8.4], "optB88-vdW": [-0.31, 0.67, 6.4, 7.5, 8.4], "RPBE": [0.0, 0.82, 4.8, 6.2, 7.3], "bonds_at_the_saddle": "C–C 2.09 Å", "log10_prefactor": 13.4}]}, "the_precursor_alone": {"about": "One dose and purge of the precursor on the clean face at 400 °C, in rev-vdW-DF2's simulation.", "gases_given_off_less_taken_up_per_nm2": {"H2(g)": 5.2, "MoH2Cp2(g)": -1.8, "CpH(g)": 0.014, "C2H2(g)": 0.0096}, "left_on_each_nm2": {"CCHCHCC*": 1.8, "Mo(cyclo[CCHCHCHCH])*": 1.3, "Mo(Cp)*": 0.58}, "one_of_its_routes": "MoH2Cp2(g) → Mo(Cp)* + CCHCHCC* + 5/2 H2(g)", "steps": [{"step": "MoH2Cp2(g) → MoH2Cp2*", "values": "as above"}, {"step": "MoH2Cp2* → MoHCp2* + H*", "values": "as above"}, {"step": "MoHCp2* → MoH(Cp)* + (Cp)*", "values": "as above"}, {"step": "MoH(Cp)* → Mo(Cp)* + H*", "values": "as above"}, {"step": "(Cp)* → cyclo[CCHCHCHCH]* + H*", "values": "as above"}, {"step": "cyclo[CCHCHCHCH]* → CHCHCHCHC*", "values": "as above"}, {"step": "CHCHCHCHC* → CCHCHCHC* + H*", "values": "as above"}, {"step": "CCHCHCHC* → CCHCHCC* + H*", "values": "as above"}, {"step": "2 H* → H2*", "times": "5/2", "values": "as above"}, {"step": "H2* → H2(g)", "times": "5/2", "values": "as above"}]}, "by_thermodynamics": {"about": "Each reactant's most favourable overall reaction by itself or with the film, whatever its rate, among the calculated solids and this network's gases, by rev-vdW-DF2's free energy at 300 °C.", "MoH2Cp2": {"reaction": "18/7 Mo5Si3(s) + MoH2Cp2(g) → 27/7 MoSi2(s) + 10 MoC(s) + 6 H2(g)", "electronic energy, and free energy at 200, 300 and 400 °C with each gas at 1 bar, in eV": {"rev-vdW-DF2": [-3.49, -6.98, -7.43, -7.9], "r²SCAN+rVV10": [-2.57, -6.07, -6.51, -6.99], "optB88-vdW": [-3.09, -6.59, -7.04, -7.51], "RPBE": [0.17, -3.33, -3.78, -4.25]}, "agreement": "The functionals agree on the sign at 300 °C, where they differ by up to 3.65 eV, or 59% of its mean size."}, "SiCl4": "none", "H2": "none"}, "decomposition_in_the_gas": {"method": "Single points in Gaussian bases in our DFT code, on PBE0-D3(BJ) structures, for the single steps that a search with the learned potential OrbMol-v2 found likeliest. Saddles have transition-state theory's rates, and bonds that break without one a ceiling, from rejoining at every collision. The rates are for 10 Pa of the vapour in 100 Pa of N2, and are forward ones alone, so less is lost where the products rejoin. Surfaces, chains and routes of several steps aren't counted, and can be far faster. Against 5 measured rates of silanes' and aluminium alkyls' eliminations at high pressure, the rates were off by a mean factor of 18.1 in ωB97M-V, 19.8 in PBE0-D3(BJ) and 86.0 in r²SCAN-D4. As free-energy barriers, in ωB97M-V, 8 differences between them of over 0.2 eV (0.68 on average) were 29% off, and 100% had the right sign. So ωB97M-V missed our pass mark (tenfold, with differences under 50% off and 85% right in sign). No transition metal's rate was checked, nor the slowing at low pressure. These rates aren't in the simulation.", "MoH2Cp2": {"fastest_at_400_°C": "MoH2Cp2 → MoCp2 + H2", "doubts": ["Some of these results are doubtful; see the notes after them."], "log10 of a ceiling on the calculated channels' forward rate per second at 200, 300 and 400 °C": {"ωB97M-V": [-1.3, 1.6, 3.7], "PBE0-D3(BJ)": [-1.9, 1.2, 3.3], "r²SCAN-D4": [-2.4, 0.8, 3.0], "ωB97M(2)": [-4.0, -0.6, 1.8]}, "notes_on_the_results": {"doubts": ["The fastest channel, MoH2Cp2 → MoCp2 + H2, needs a change of spin, so its real rate may be lower by many powers of ten.", "CCSD(T)'s barrier of MoH2Cp2 → MoCp2 + H2 isn't given, as its restricted orbitals can't hold opposed spins."]}}, "SiCl4": {"fastest_at_400_°C": "SiCl4 → SiCl3 + Cl", "log10 of a ceiling on the calculated channels' forward rate per second at 200, 300 and 400 °C": {"ωB97M-V": [-33.7, -25.2, -19.3], "PBE0-D3(BJ)": [-31.8, -23.6, -18.0], "r²SCAN-D4": [-31.6, -23.5, -17.9], "ωB97M(2)": [-33.3, -24.9, -19.1], "CCSD(T)": [-32.7, -24.4, -18.6]}}, "H2": {"fastest_at_400_°C": "H2 → 2 H", "log10 of a ceiling on the calculated channels' forward rate per second at 200, 300 and 400 °C": {"ωB97M-V": [-39.8, -31.6, -25.8], "PBE0-D3(BJ)": [-38.0, -30.1, -24.5], "r²SCAN-D4": [-39.4, -31.3, -25.6], "ωB97M(2)": [-39.8, -31.6, -25.8], "CCSD(T)": [-40.2, -31.9, -26.1]}}}}, "simulated_growth": {"about": "Simulated every 25 °C. Growth is the metal's atoms a nm² in the last cycle, and counts from 0.15. It's unlimited, as in chemical vapour deposition, if it's over 30 or if a dose of the precursor by itself still deposits over a quarter as much after 200 to 1,900 s of it, on the shared steps, which lack any traps or routes that this cycle's add. That deposit may then still be changing, by tenfold or more. What one reactant deposits otherwise is named at about that share, and etching is a net loss of the metal. Such rates assume an endless supply of gas. Self-limited growth needn't be saturated, since the cycle may clear the residues that stop a reactant by itself. A window is where growth is self-limited, the metal's share of the deposit is within 9 at.% of the film's, the precursor doesn't go on depositing with its residues, and no foreign solid is named. One is named only if it's favoured at the end of every dose (in unlimited growth, of the precursor's), among the elements and the incomplete set of compounds, nearly all binary, that were calculated. The face also has to hold over one atom a nm² of each of its foreign elements, even if only in whole ligands, so a solid may be favoured within a window too. Of several, the one that gains most for each of its atoms is named, though another may be more stable. Where the cycles swing, and no solid passes that test in all of them, one that passes it in over half of them is named. All four functionals put every checked deposition from a halide, a carbonyl or RuO4 too far uphill, by about half of its enthalpy's mean size, so a lack of growth, or etching, may be false even where they agree.", "doubt": "The precursor's carbon has no sink in the model's main runs, so any that stays shuts the face, and limits the growth by assumption. A lack of deposition by the precursor alone, or a window's upper end, is therefore no sign that it's stable. In the other limit, if its carbon can also become graphite with no barrier, which may be too easy, the precursor alone first goes on depositing at 625 °C in rev-vdW-DF2. Only bare C atoms and chains become graphite, so any other fragments can jam the face, and delay that by over 100 K. ", "rev-vdW-DF2": {"outcomes": {"50 to 250 °C": "no growth of Mo5Si3", "275 to 325 °C": "no growth of Mo5Si3, with solid MoC favoured", "350 to 375 °C": "no growth of Mo5Si3, with solid C favoured", "400 to 525 °C": "no growth of Mo5Si3, with solid SiC favoured", "550 °C": "no growth of Mo5Si3, with solid C favoured", "575 °C": "self-limited growth, off the film's composition, with solid C favoured", "600 °C": "self-limited growth, with solid C favoured", "625 °C": "self-limited growth, with solid MoC favoured", "650 °C": "self-limited growth, off the film's composition, with solid MoC favoured"}, "°C": [100, 150, 200, 250, 300, 350, 400], "Mo in a cycle": [0, 0, 0, 0, 0, 0, 0], "Si in a cycle": [0, 0, 0, 0, 0.0068, 0.038, 0], "Mo from the precursor alone, with no sink for its carbon": [0, 0, 0, 0, 0, 0, 0], "Mo from the precursor alone, if its residues can form solids, and its carbon graphite, with no barrier": [0, 0, 0, 0, 0, 0, 0], "still_changing_in_the_last_cycle": "375 °C", "C left in broken ligands by its first dose": [7.5, 8.4, 8.8, 9.3, 10, 12, 15], "at_400_°C_where_the_cycles_give_no_growth": {"left_on_each_nm2": {"Si*": 4.7, "Mo(cyclo[CCHCHCHCH])*": 2.2, "Mo(Cp)*": 1.6, "Cl*": 0.49}, "most_limiting_step": "The face is still slowly filling with C, of which the doses remove less than they bring."}}, "r²SCAN+rVV10": {"outcomes": {"50 to 400 °C": "no growth of Mo5Si3", "425 to 525 °C": "no growth of Mo5Si3, with solid SiC favoured", "550 °C": "no growth of Mo5Si3", "575 to 600 °C": "no growth of Mo5Si3, with solid SiC favoured", "625 to 650 °C": "no growth of Mo5Si3"}, "°C": [100, 150, 200, 250, 300, 350, 400], "Mo in a cycle": [0, 0, 0, 0, 0, 0, 0], "Si in a cycle": [0, 0, 0, 0, 0, 0.0098, 0.061], "Mo from the precursor alone, with no sink for its carbon": [0, 0, 0, 0, 0, 0, 0], "Mo from the precursor alone, if its residues can form solids, and its carbon graphite, with no barrier": [0, 0, 0, 0, 0, 0, 0], "C left in broken ligands by its first dose": [6.4, 7.6, 8.1, 8.4, 9.1, 10, 12], "at_400_°C_where_the_cycles_give_no_growth": {"left_on_each_nm2": {"Cl*": 2.8, "Mo(Cp)*": 2.1, "Mo(cyclo[CCHCHCHCH])*": 1.4}, "most_limiting_step": "The face is still slowly filling with C, of which the doses remove less than they bring."}}, "optB88-vdW": {"outcomes": {"50 to 75 °C": "no growth of Mo5Si3", "100 to 175 °C": "no growth of Mo5Si3, with solid C favoured", "200 to 325 °C": "no growth of Mo5Si3, with solid SiC favoured", "350 to 375 °C": "no growth of Mo5Si3, with solid C favoured", "400 to 475 °C": "no growth of Mo5Si3, with solid SiC favoured", "500 to 525 °C": "no growth of Mo5Si3, with solid C favoured", "550 to 575 °C": "self-limited growth, with solid C favoured", "600 to 625 °C": "self-limited growth, off the film's composition, with solid MoC favoured", "650 °C": "self-limited growth, off the film's composition"}, "°C": [100, 150, 200, 250, 300, 350, 400], "Mo in a cycle": [0, 0, 0, 0, 0, 0, 0], "Si in a cycle": [0, 0, 0, 0, 0.0054, 0.03, 0], "Mo from the precursor alone, with no sink for its carbon": [0, 0, 0, 0, 0, 0, 0], "Mo from the precursor alone, if its residues can form solids, and its carbon graphite, with no barrier": [0, 0, 0, 0, 0, 0, 0], "still_changing_in_the_last_cycle": "400 °C", "C left in broken ligands by its first dose": [6.2, 7.6, 8.2, 8.7, 9.7, 10, 13], "at_400_°C_where_the_cycles_give_no_growth": {"left_on_each_nm2": {"Mo(Cp)*": 2.1, "Si*": 2.1, "Cl*": 1.6, "Mo(cyclo[CCHCHCHCH])*": 1.3}, "most_limiting_step": "The face is still slowly filling with C, of which the doses remove less than they bring."}}, "RPBE": {"outcomes": {"50 to 75 °C": "no growth of Mo5Si3", "100 to 300 °C": "no growth of Mo5Si3, with solid C favoured", "325 to 500 °C": "no growth of Mo5Si3", "525 °C": "no growth of Mo5Si3, with solid Mo2C favoured", "550 °C": "no growth of Mo5Si3, with solid C favoured", "575 °C": "no growth of Mo5Si3, with solid Mo2C favoured", "600 °C": "no growth of Mo5Si3", "625 to 650 °C": "self-limited growth, off the film's composition, with solid Mo2C favoured"}, "°C": [100, 150, 200, 250, 300, 350, 400], "Mo in a cycle": [0, 0, 0, 0, 0, 0, 0], "Si in a cycle": [0, 0, 0, 0, 0, 0, 0], "Mo from the precursor alone, with no sink for its carbon": [0, 0, 0, 0, 0, 0, 0], "Mo from the precursor alone, if its residues can form solids, and its carbon graphite, with no barrier": [0, 0, 0, 0, 0, 0, 0], "C left in broken ligands by its first dose": [0.032, 0.061, 0.1, 0.17, 0.26, 0.36, 0.49], "at_400_°C_where_the_cycles_give_no_growth": {"left_on_each_nm2": {"Mo(Cp)*": 2.4, "Mo(cyclo[CCHCHCHCH])*": 0.074}, "most_limiting_step": "The face is still slowly filling with C, of which the doses remove less than they bring."}}, "rev-vdW-DF2, if every adsorbate crowds every other": {"50 to 100 °C": "no growth of Mo5Si3", "125 °C": "no growth of Mo5Si3, with solid MoC favoured", "150 to 200 °C": "no growth of Mo5Si3, with solid C favoured", "225 °C": "no growth of Mo5Si3, with solid MoC favoured", "250 to 575 °C": "no growth of Mo5Si3, with solid C favoured", "600 °C": "self-limited growth, off the film's composition, with solid C favoured", "625 to 650 °C": "self-limited growth, off the film's composition, with solid MoC favoured"}, "rev-vdW-DF2, if a metal atom can join or leave the film with one halogen, as at a kink": {"50 to 250 °C": "no growth of Mo5Si3", "275 to 325 °C": "no growth of Mo5Si3, with solid MoC favoured", "350 to 375 °C": "no growth of Mo5Si3, with solid C favoured", "400 to 525 °C": "no growth of Mo5Si3, with solid SiC favoured", "550 °C": "no growth of Mo5Si3, with solid C favoured", "575 °C": "self-limited growth, off the film's composition, with solid C favoured", "600 °C": "self-limited growth, with solid C favoured", "625 °C": "self-limited growth, with solid MoC favoured", "650 °C": "self-limited growth, off the film's composition, with solid MoC favoured"}}, "one_simulated_cycle": {"about": "Cycle 100 of rev-vdW-DF2's simulation at 575 °C, on each nm². Only the largest amounts are given.", "doses": [{"dose": "MoH2Cp2", "gases_given_off_less_taken_up": {"H2(g)": 0.69, "MoH2Cp2(g)": -0.15}, "left_after_its_purge": {"Mo(cyclo[CCHCHCHCH])*": 2.9, "CCC*": 0.36, "Si*": 0.26}, "change_in_solids": {}}, {"dose": "SiCl4", "gases_given_off_less_taken_up": {"SiCl4(g)": -1.3, "SiCl2(g)": 1.2, "H2(g)": 0.14, "HCl(g)": 0.065}, "left_after_its_purge": {"Cl*": 2.9, "Mo(cyclo[CCHCHCHCH])*": 2.8, "CCC*": 0.51, "Si*": 0.12}, "change_in_solids": {"MoSi2(s)": 0.17}}, {"dose": "H2", "gases_given_off_less_taken_up": {"HCl(g)": 2.9, "H2(g)": -2.4, "CH3CCH(g)": 0.41, "C2H2(g)": 0.13, "CH3(g)": 0.051}, "left_after_its_purge": {"Mo(cyclo[CCHCHCHCH])*": 2.8, "Si*": 0.26}, "change_in_solids": {"MoSi2(s)": -0.11, "Mo5Si3(s)": 0.028}}]}, "simulated_window_up_to_400_°C": {"rev-vdW-DF2": "none", "r²SCAN+rVV10": "none", "optB88-vdW": "none", "RPBE": "none", "agreement": "No functional has one.", "rev-vdW-DF2, if every adsorbate crowds every other": "none", "rev-vdW-DF2, if a metal atom can join or leave the film with one halogen, as at a kink": "none"}}